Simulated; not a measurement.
{"formula": "ScZrTi", "space_group": "P-3m1", "property": "relaxed structure and formation energy", "method": {"name": "r²SCAN", "program": "dft", "known_error": "On alloys and other crystals with few anions or none in our tests, it missed measured formation enthalpies by 0.05 eV per atom and volumes by 1.5% on average. Its competing phases and elements may have used any of our builds. Put on one zero, their energies agreed within 0.13 meV per atom in nine of ten, but about one magnetic run in fifty ended in another state."}, "notes": ["A learned potential took the relaxation's first steps, and DFT finished it. No distortion of lower symmetry was looked for, except any that an order of spins or orbitals brings, so the crystal may be unstable against one.", "The hull is built from a list of measured and predicted phases of these elements, in the same method. Most of those were relaxed by a learned potential and then loosely by DFT, which in a few left the potential's cell as it was.", "In our tests the cohesive energies of 22 transition metals missed by 0.4 eV per atom on average, and a compound carries its elements' errors in proportion.", "The states at the Fermi level are averaged over about 0.1 eV.", "Our list of phases has no other structure of this formula, so none was compared.", "r²SCAN can give a metal moments that are too large, or that the real one lacks, and can choose the wrong order."], "caution": "Some of these results are doubtful; see the notes after them.", "structure": {"cell": {"a": 3.165, "c": 15.057}, "sites": [["Sc", "2d", "1/3", "2/3", 0.0907], ["Zr", "2d", "1/3", "2/3", 0.7314], ["Ti", "2d", "1/3", "2/3", 0.4276]], "relaxed_in": "r²SCAN", "before_relaxation": {"source": "a calculated one from the Alexandria database", "space_group": "P-3m1", "cell": {"a": 3.155, "c": 15.03}, "sites": [["Sc", "2d", "1/3", "2/3", 0.09], ["Zr", "2d", "1/3", "2/3", 0.7337], ["Ti", "2d", "1/3", "2/3", 0.4273]]}}, "values": {"formation_energy_eV_per_atom": 0.076, "energy_above_hull_meV_per_atom": 83, "cohesive_energy_eV_per_atom": 4.72, "band_gap_eV": 0.0, "states_at_fermi_level_per_eV_per_atom": 0.82, "unenhanced_sommerfeld_coefficient_mJ_per_K2_per_mol_of_atoms": 1.92, "density_g_per_cm3": 4.68, "volume_Å3_per_atom": 21.77, "magnetic_order": "ferromagnetic", "kind_of_order_is_decided_in_this_method": false, "net_moment_μB_per_formula_unit": 0.67, "dimensions_of_bonding": 3, "is_polar": false, "nearest_neighbours_Å": {"Ti–Ti": 2.84, "Zr–Ti": 3.01, "Sc–Sc": 3.16}, "neighbours": {"Sc": "9 Sc (6 at 3.16 and 3 at 3.29 Å) and 3 Zr at 3.24 Å [anticuboctahedron]", "Zr": "3 Ti at 3.01 Å, 6 Zr at 3.16 Å and 3 Sc at 3.24 Å [anticuboctahedron]", "Ti": "9 Ti (3 at 2.84 and 6 at 3.16 Å) and 3 Zr at 3.01 Å [anticuboctahedron]"}, "lowest_mixture_of_other_formulas": [{"formula": "ScZr8", "space_group": "P6/mmm", "share_of_atoms": 0.375, "formation_energy_eV_per_atom": -0.02, "structure_is_by_analogy": true}, {"formula": "Ti", "share_of_atoms": 0.333}, {"formula": "Sc", "share_of_atoms": 0.292}], "energy_above_that_mixture_meV_per_atom": 83}, "notes_on_the_results": {"notes": ["The formation energy is relative to hcp Sc (ferromagnetic in r²SCAN, unlike the real metal; the moments lower that metal by about 40 meV per Sc atom), ω-Zr (lower in r²SCAN than its usual form) and ω-Ti (lower in r²SCAN than its usual form).", "The magnetic order is undecided, since the lowest states are too close to rank with confidence."]}, "run_times": {"relaxation_and_ground_state": ["The learned potential PET-MAD, first guess at the structure, which DFT may not use (6 atoms): 15 s on 4 vCPUs (AMD EPYC).", "r²SCAN single point, 8 runs (6 atoms): from 6 s (441 k-points, light settings) to 28 s (882 k-points, spin-polarised) on 4 vCPUs (AMD EPYC), summing to 2.0 min.", "r²SCAN single point, 8 runs (spin-polarised): from 10 s (12 atoms, 225 k-points, light settings) to 62 s (24 atoms, 192 k-points, light settings) on 16 vCPUs (AMD EPYC), summing to 3.8 min.", "r²SCAN relaxation (6 atoms, 288 k-points, spin-polarised, 5 steps): 11 s on 16 vCPUs (AMD EPYC).", "r²SCAN single point with band energies (6 atoms, 882 k-points, bands at 192 k-points, spin-polarised): 14 s on 16 vCPUs (AMD EPYC).", "Together these used 77 vCPU-minutes."]}}